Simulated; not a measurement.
{"formula": "Rb2PbZrSe4", "space_group": "P2/m", "property": "spin–orbit splittings at the band edges", "method": {"name": "r²SCAN with spin–orbit coupling", "program": "dft", "known_error": "In our tests on 11 semiconductors with no atom heavier than tellurium, r²SCAN's split-off energies were typically 5% under the measured ones (in Carrier and Wei, arXiv:cond-mat/0403409), while its gaps are usually too narrow, and its spin splittings have had only one test against measurement (Sakano et al., arXiv:1205.3005)."}, "notes": ["The bands, and so the gap, were made self-consistent with spin–orbit coupling, with no atom moved.", "The crystal has an inversion, which with time reversal keeps every level twofold, so no band's spins are split.", "Coordinates of k are in the reciprocal axes of the conventional cell."], "caution": "The crystal's structure or ground state is in some doubt; see the notes after the results.", "structure": {"cell": {"a": 7.468, "b": 4.132, "c": 8.124, "beta": 106.18}, "sites": [["Rb", "1a", 0, 0, 0], ["Rb", "1e", 0.5, 0.5, 0], ["Pb", "1f", 0, 0.5, 0.5], ["Zr", "1g", 0.5, 0, 0.5], ["Se", "2m", 0.2667, 0, 0.6991], ["Se", "2n", 0.2938, 0.5, 0.3088]], "relaxed_in": "r²SCAN+rVV10", "starting_structure": "a calculated one from the Alexandria database"}, "values": {"r²SCAN_gap_without_the_coupling_eV": 0.63, "r²SCAN_gap_with_the_coupling_eV": 0.59, "valence_top_at": "zone-boundary point k = (0.5, 0, 0)", "conduction_bottom_at": "Γ", "valence_spin_splitting_meV": 0, "valence_spin_splitting_coefficient_α_eV_Å": 0, "conduction_spin_splitting_meV": 0, "conduction_spin_splitting_coefficient_α_eV_Å": 0}, "ground_state": {"method": "r²SCAN+rVV10", "program": "dft", "energy_above_hull_meV_per_atom": 15, "magnetic_order": "none"}, "notes_on_the_results": {"notes": ["Without the coupling, neither edge is a threefold level that lies clear of the other bands, so no split-off energy is given.", "The remaining notes are on the crystal's structure and ground state.", "Spin–orbit coupling narrows the gap in r²SCAN+rVV10 little, if at all. In our tests on such compounds of Pb, Bi or Po, that gap was typically 20 to 30% narrower than HSE06's, which may itself be too wide."]}, "run_times": {"this_property": ["r²SCAN single point, 2 runs (8 atoms): 15 s (36 k-points) and 34 s (168 k-points) on 4 vCPUs (Intel Xeon).", "r²SCAN single point with band energies (8 atoms, 100 k-points, bands at 181 k-points): 12 s on 16 vCPUs (Intel Xeon).", "r²SCAN single point with band energies (8 atoms, 100 k-points, bands at 32 k-points): 24 s on 4 vCPUs (Intel Xeon).", "r²SCAN+SOC single point with band energies (8 atoms, 72 k-points, with a search for the band edges over many further k-points): 11 s on 16 vCPUs (Intel Xeon).", "Together these used 11 vCPU-minutes."]}}